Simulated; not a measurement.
{"formula": "CrNpSe4", "space_group": "P2/m", "property": "refractive index and optical absorption", "method": {"name": "r²SCAN+rVV10 by independent particles, moved to HSE06's gap, without excitons, local fields, phonons or spin–orbit coupling", "program": "dft", "known_error": "In our test on PbTe, whose gap spin–orbit coupling nearly closes, this method falsely made it a solar cell of 28% efficiency."}, "notes": ["In a magnet one shift for all transitions is crude, and those within an ion's own shell, which colour many such crystals, are missing. Local fields would lower the index and the absorption most for light polarised perpendicular to its layers. In our tests on four layered semiconductors, that index less the one within the layers was 0.2 to 0.6 too high, so a large birefringence may be half the real one, and a small one many times too small or of the wrong sign. With Np, spin–orbit coupling could lower the edge by anything from almost nothing to about 1.2 eV, and no value from this spectrum is corrected for that. If p, d or f levels of Np form a band edge, spin–orbit coupling mixes them, which can brighten a weak or forbidden transition, though not one that parity forbids, and can shrink the spread between polarisations. r²SCAN+rVV10 misplaces the f levels of Np, so the transitions from or to them are unreliable.", "Spin–orbit coupling, which is left out, splits a partly filled f shell, and may change the gap and this spectrum markedly.", "HSE06 can open a false gap in a magnetic chalcogenide, pnictide or intermetallic compound of V, Cr, Fe, Co or Ni that is really a metal, or make a real gap far too wide: in one of our tests three times the measured one.", "The onsets share the error of HSE06's gap. We have no test on such magnets, and in our tests on four magnetic dioxides of actinides HSE06 missed the measured gap by 0.3 eV on average.", "The remaining notes are on the crystal's structure and ground state.", "A partly filled 5f shell has several states in r²SCAN, and a calculation can end in one that is up to 0.1 eV per atom above the lowest, with another gap and another ranking of the magnetic orders.", "The ground state's moments on neptunium are the spins alone, without the orbital moments that spin–orbit coupling brings. The real moments on neptunium, and their order, may be quite different, or they may vanish.", "r²SCAN puts the filled 5f levels of neptunium too high and the empty ones too low, so the real gap may be much wider than r²SCAN's.", "The ground state's two gaps alone don't show whether spin–orbit coupling has inverted the bands.", "With spin–orbit coupling a gap in r²SCAN+rVV10 is usually too narrow, unless the bands are inverted, so it needn't be nearer the real one than the gap without.", "r²SCAN+rVV10 can choose the wrong magnetic order, or give one to a crystal that really has none."], "caution": "Some of these results are doubtful; see the notes after them.", "values": {"refractive_index_at_long_wavelengths": 3.4, "electronic_permittivity": 11.6, "refractive_index_at_589_nm": 3.63, "refractive_index_at_589_nm_by_polarisation": {"along b": 3.33, "at 14° from c": 3.28, "at 14° from a": 4.24}, "birefringence_at_long_wavelengths": 0.777, "birefringence_at_589_nm": 0.956, "abbe_number": null, "onset_of_direct_absorption_at_1_per_μm_eV": 1.21, "onset_above_band_gap_eV": 0.3, "onset_of_direct_absorption_at_10_per_μm_eV": 1.59, "direct_absorption_at_589_nm_per_μm": 26, "efficiency_of_an_ideal_solar_cell_0.5_μm_thick_by_direct_absorption_percent": 22.7}, "structure": {"cell": {"a": 6.349, "b": 3.857, "c": 6.133, "beta": 89.91}, "sites": [["Cr", "1a", 0, 0, 0], ["Np", "1e", 0.5, 0.5, 0], ["Se", "2m", 0.3129, 0, 0.7411], ["Se", "2n", 0.1419, 0.5, 0.2382]], "relaxed_in": "r²SCAN+rVV10", "starting_structure": "a calculated one from the Alexandria database"}, "ground_state": {"method": "r²SCAN+rVV10", "program": "dft", "energy_above_hull_meV_per_atom": 136, "magnetic_order": "antiferromagnetic"}, "notes_on_the_results": {"notes": ["Spin–orbit coupling takes much of r²SCAN+rVV10's gap, so this spectrum, which lacks it, may be far from the real one.", "Every transition is moved up by 0.48 eV, which makes the least direct gap 1.09 eV, as in HSE06. The band gap in HSE06 is 0.91 eV, and without phonons nothing is absorbed between the two.", "The transition across r²SCAN+rVV10's least direct gap is forbidden or nearly so: its Kane energy 2|p|²/m is under 0.01 eV. The first transition at that point whose mean Kane energy is 1 eV or more lies 1.88 eV higher.", "Some polarisation reaches 1 per μm at 1.19 eV, and at 1.45 eV all of them do, a spread of 0.26 eV. The first polarisation lies along b and the last at 12° from c, 90° apart.", "Up to 8 eV, the mean ε₂, smoothed by 0.1 eV, has peaks of 11 at 2.4 eV and 12 at 3.2 eV.", "Light of 589 nm lies above the direct gap, so the index there is the real part of a complex one, which we haven't tested and which can change fast with the wavelength. The mean index doesn't rise from 656 nm to 486, where it is 3.81 and 3.15, so it has no Abbe number.", "Sunlight (AM1.5G) offers 52.1 mA/cm² above the band gap of 0.91 eV, of which a film 500 nm thick on a mirror, with no reflection at its front, absorbs 39.9 by direct transitions. With only the radiative loss of a perfect absorber with that gap, a film's efficiency would be 22.7%."]}, "run_times": {"this_property": ["HSE06 single point with band energies, 2 runs (12 atoms, 30 k-points, bands at 9 k-points, spin-polarised): 5.9 to 11 min each on 16 vCPUs.", "PBEsol+U single point, 6 runs (12 atoms, 8 k-points, spin-polarised): 10 to 38 s each on 4 vCPUs, summing to 2.2 min.", "PBEsol+U search for the lowest filling of the orbitals (12 atoms, 8 k-points, spin-polarised, light settings): 19 s on 4 vCPUs (AMD EPYC).", "r²SCAN+rVV10 single point with independent-particle optics, 2 runs (12 atoms, 120 k-points, spin-polarised): 65 s (1 k-point for the optics, 53 empty bands) and 20 min (89 empty bands, k·p interpolation between the k-points) on 16 vCPUs.", "Together these used 10 vCPU-hours."]}}